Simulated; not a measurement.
{"formula": "K2Sn2S5", "space_group": "C2/c", "property": "the gap in a hybrid made for molecules, with unscreened exchange at long range", "method": {"name": "a long-range corrected hybrid, starting from the crystal as relaxed in r²SCAN+rVV10", "program": "dft", "settings": {"hybrid": "LC-wPBE"}, "run_in": "LC-ωPBE", "as_run": ["The DFT code calculated the crystal as relaxed in r²SCAN+rVV10, with no atom moved, in LC-ωPBE, which has no exact exchange at short range and 100% at long range, on PBE."], "in_general": "CAM-B3LYP (Yanai et al., 2004) and LC-ωPBE (Vydrov and Scuseria, 2006) lack a crystal's screening. Spin–orbit coupling and zero-point motion are left out. Allowing for those, in our tests CAM-B3LYP's gaps were 1 to 3 eV too wide in semiconductors and main-group oxides, and LC-ωPBE's 4 to 5, reaching 5 and 7 with partly filled d shells. CAM-B3LYP was within about 1 eV in alkali halides and alkaline-earth fluorides. The DFT code gives the levels and the moments. Our own scripts find the band edges, taking levels between the k-mesh's points from a like hybrid of shorter range."}, "notes": ["The DFT code calculated the crystal as relaxed in r²SCAN+rVV10, with no atom moved, in LC-ωPBE, which has no exact exchange at short range and 100% at long range, on PBE."], "structure": {"cell": {"a": 11.04, "b": 7.705, "c": 11.628, "beta": 108.19}, "sites": [["K", "8f", 0.2219, 0.1653, 0.3177], ["Sn", "8f", 0.0934, 0.3419, 0.9416], ["S", "4e", 0, 0.8236, 0.25], ["S", "8f", 0.02, 0.3677, 0.1191], ["S", "8f", 0.1965, 0.0476, 0.0396]], "relaxed_in": "r²SCAN+rVV10", "starting_structure": "a calculated one from the Materials Project"}, "values": {"band_gap_by_LC-ωPBE_in_eV": 7.16}, "notes_on_the_results": {"notes": ["Band gap (LC-ωPBE): 7.16 eV, indirect, from the zone-boundary point k = (1, 0, 0) to Γ. The least direct gap is 7.26 eV, at Γ. r²SCAN+rVV10's own gap is 1.88 eV, and its least direct gap is 2.14 eV. Here k is in the reciprocal axes of the conventional cell."]}, "run_times": {"this_calculation": ["LC-ωPBE single point (18 atoms, 24 k-points): 2.0 min on 16 vCPUs (AMD EPYC).", "The DFT code, double-range-separated hybrid single point with band energies (18 atoms, 24 k-points, bands at 3 k-points): 7.8 min on 16 vCPUs (Intel Xeon).", "Together these used 2.6 vCPU-hours."]}}